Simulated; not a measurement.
{"formula": "MnSO3·3H2O", "space_group": "P2_1/c", "property": "effective masses", "method": {"name": "r²SCAN+U+rVV10 without spin–orbit coupling or phonons, as the bare bands' conductivity masses, averaged over each edge's carriers at 300 K", "program": "The DFT code and BoltzTraP2 26.3.1"}, "notes": ["The layers lie in the bc plane.", "A carrier's mass is the harmonic mean over directions.", "The distance to the next band is the least at one k-point, among the states within 0.1 eV of the edge.", "The moments are held in their order, which a real crystal may have lost at 300 K. Another order, even of nearly the same energy, can halve or double a heavy mass.", "Values are capped at 50 mₑ. A heavier mass is only rough, and the interpolation's noise can make it far too light.", "These masses can depend strongly on the U, and with the same U two codes differed by a quarter in one of our tests. Real carriers in such a crystal may hop as small polarons, which are left out.", "Coordinates of k are in the reciprocal axes of the conventional cell.", "The remaining notes are on the crystal's structure and ground state.", "In our tests on oxides of divalent Mn or Ni, the gap in r²SCAN with a U was mostly too narrow, by up to 1.8 eV.", "r²SCAN+U+rVV10 can choose the wrong magnetic order, or give one to a crystal that really has none."], "caution": "Some of these results are doubtful; see the notes after them.", "values": {"electron_mass_mₑ": 7.0, "electron_masses_by_direction_mₑ": {"at 16° from a": 4.5, "at 16° from the normal to the ab plane": 7.5, "along b": 13}, "electron_mass_within_layers_mₑ": 9.2, "electron_density_of_states_mass_mₑ": 7.6, "effective_density_of_conduction_states_at_300_K_per_cm3": 5.3e+20, "conduction_bottom_at": "near k = (0.02, 0, −0.13)", "distance_to_the_next_conduction_band_of_its_spin_eV": 0.0, "hole_mass_mₑ": 19, "hole_masses_by_direction_mₑ": {"at 2° from c": 7.0, "at 2° from the normal to the bc plane": "over 50", "along b": "over 50"}, "hole_mass_within_layers_mₑ": 14, "hole_density_of_states_mass_mₑ": 17, "effective_density_of_valence_states_at_300_K_per_cm3": 1.8e+21, "valence_top_at": "zone-boundary point k = (0.5, 0.5, 0)", "distance_to_the_next_valence_band_of_its_spin_eV": 0.0}, "structure": {"cell": {"a": 6.638, "b": 8.74, "c": 10.384, "beta": 123.69}, "sites": [["Mn", "4e", 0.2168, 0.2402, 0.1415], ["H", "4e", 0.2202, 0.5224, 0.4784], ["H", "4e", 0.3083, 0.6852, 0.7685], ["H", "4e", 0.3199, 0.6751, 0.1006], ["H", "4e", 0.4739, 0.5419, 0.8532], ["H", "4e", 0.4836, 0.0049, 0.131], ["H", "4e", 0.471, 0.6757, 0.0242], ["S", "4e", 0.0003, 0.5701, 0.1736], ["O", "4e", 0.0437, 0.6399, 0.3228], ["O", "4e", 0.0575, 0.7044, 0.1], ["O", "4e", 0.2134, 0.0398, 0.7321], ["O", "4e", 0.3125, 0.0343, 0.0763], ["O", "4e", 0.4669, 0.6542, 0.8585], ["O", "4e", 0.4832, 0.6601, 0.1226]], "relaxed_in": "r²SCAN+U+rVV10 (U = 1.7 eV on Mn)", "starting_structure": "a calculated one from the Materials Project"}, "ground_state": {"method": "r²SCAN+U+rVV10", "program": "dft", "energy_above_hull_meV_per_atom": 28, "magnetic_order": "antiferromagnetic"}, "notes_on_the_results": {"notes": ["The valence band comes within 0.02 eV of its top at a point near k = (0.02, 0, −0.13) too.", "Holes, whose edge lies at the zone-boundary point k = (0.5, 0.5, 0): 7.02 mₑ at 2° from c, 77 at 2° from the normal to the bc plane and 190 along b, with a harmonic mean of 18.7. Within the layers the mass runs from 7.03 mₑ along c to 190 along b, with a harmonic mean of 13.6, or 12.3 with the heavier counted as 50. Their band comes within 0.02 eV of that edge at a point near k = (0.02, 0, −0.13), where the gap counts as direct. Their density-of-states mass, with all bands and valleys, is 17.4 mₑ. At the edge's own wavevector, the next band of its spin lies 0.14 eV lower. Among the states within 0.1 eV of the edge, that vertical distance falls to zero."], "on_the_method": {"known_error": "We have no test on magnets or on bands as narrow as its electrons' and holes', whose masses depend strongly on the functional and the U, and whose real carriers often hop as small polarons."}}, "run_times": {"this_property": ["r²SCAN+U+rVV10 single point with band energies, 6 runs (56 atoms, 90 k-points, spin-polarised): from 60 s (bands at 2 k-points) to 4.4 min (bands at 320 k-points) on 16 vCPUs (AMD EPYC), summing to 16 min.", "BoltzTraP2, band interpolation and Boltzmann transport (56 atoms, 24 bands, 254 irreducible k-points): 7 s on 4 vCPUs (Intel Xeon).", "Together these used 4.3 vCPU-hours."]}}